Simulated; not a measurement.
{"series": "Ta on Zn in InGaZnO₄", "what_changes": "the dopant's concentration, and with it the shape of its ordered array", "about": "These values are gathered from the members' own records, and the series may have further members that aren't given here. A pair of members is compared in the methods that have both. The methods disagree on it if two put it in opposite orders, each by more than any stated margin, and it's otherwise too close to tell if one is within that margin. Signs are counted likewise. A percentage is null where the mean size is within the margin. Agreement between methods doesn't show that they're right.", "quantities": [{"quantity": "free electrons for each dopant, with holes negative", "methods_and_checks": ["Plane-wave PAW calculations in VASP 6.6.1 (our patched build) of ordered supercells with the undoped lattice, on r²SCAN's structures (with rVV10 in a layered host), with no spin–orbit coupling. Our own script unfolds their bands onto the host's."], "members": [{"member": "4% of the Zn sites (4.9×10²⁰ cm⁻³)", "r²SCAN": 3.0, "TASK": 3.0, "LAK": 3.0}, {"member": "6.25% of the Zn sites (7.7×10²⁰ cm⁻³)", "r²SCAN": 3.0, "TASK": 3.0, "LAK": 3.0}, {"member": "11.1% of the Zn sites (1.4×10²¹ cm⁻³)", "note": "Another site or form lies close, and the other methods might prefer it. In HSE06, r²SCAN, TASK and LAK it has a moment.", "HSE06": 2.0, "r²SCAN": 2.0, "TASK": 2.0, "LAK": 2.0}, {"member": "25% of the Zn sites (3.1×10²¹ cm⁻³)", "note": "It lowers its site's symmetry to the point group m. Another site or form lies close, and the other methods might prefer it. In HSE06, r²SCAN, TASK and LAK it has a moment. In TASK its own states pin the Fermi level, so its carriers are a rough estimate, which is very sensitive to its bonds and the k-mesh. In HSE06, r²SCAN, TASK and LAK its effect on the Fermi level is uncertain. In HSE06, r²SCAN, TASK and LAK a band edge isn't well defined. In LAK it mixes so much with the band that its mass is rough.", "HSE06": 2.0, "r²SCAN": 2.0, "TASK": 1.59, "LAK": 2.0}], "agreement": {"margin": 0.15, "all methods": {"on_each_member's_sign": {"agree": 4, "disagree": 0}, "on_each_pair's_order": {"agree": 4, "disagree": 0, "too_close_to_tell": 2}}, "TASK against r²SCAN": {"on_each_member's_sign": {"agree": 4, "disagree": 0}, "on_each_pair's_order": {"agree": 4, "disagree": 0, "too_close_to_tell": 2}, "mean_difference": -0.102, "mean_absolute_difference_as_percent_of_the_mean_size": 4.1, "mean_absolute_difference_in_changes_between_members_as_percent_of_their_mean_size": 30.7}, "LAK against r²SCAN": {"on_each_member's_sign": {"agree": 4, "disagree": 0}, "on_each_pair's_order": {"agree": 4, "disagree": 0, "too_close_to_tell": 2}, "mean_difference": 0.0, "mean_absolute_difference_as_percent_of_the_mean_size": 0.0, "mean_absolute_difference_in_changes_between_members_as_percent_of_their_mean_size": 0.0}, "HSE06 against r²SCAN": {"on_each_member's_sign": {"agree": 2, "disagree": 0}, "on_each_pair's_order": {"agree": 0, "disagree": 0, "too_close_to_tell": 1}, "mean_difference": 0.0, "mean_absolute_difference_as_percent_of_the_mean_size": 0.0, "mean_absolute_difference_in_changes_between_members_as_percent_of_their_mean_size": null}}}, {"quantity": "the change in the gap between the host's band edges, at the undoped lattice, in eV", "methods_and_checks": ["Plane-wave PAW calculations in VASP 6.6.1 (our patched build) of ordered supercells with the undoped lattice, on r²SCAN's structures (with rVV10 in a layered host), with no spin–orbit coupling. Our own script unfolds their bands onto the host's. None of these functionals has the carriers' dynamical screening, which narrows a real doped crystal's gap, and only the hybrid has part of their exchange. The gap's narrowing by carriers missed our check: for Si in β-Ga₂O₃ and Zn in GaAs, HSE06 gave only about 12% of that inferred from measurements, and the meta-GGAs about 5%. For 11 isovalent dopants in tetrahedral hosts and In₂O₃, HSE06's change of gap, with the lattice free, always had the measured sign, and a median error of 0.02 eV, or 18% (15 to 34% in the meta-GGAs). It missed our check on the differences between one host's dopants. The array's shape matters. For 147 dopants in two shapes of cell, scaled to one concentration, r²SCAN's change of gap differed by a median of 0.012 eV (28% of it), and for one in ten by over 0.04 eV, or more than its own size. The edges are the host's own, at 0.33 of the way from Γ to Z and at Γ, and each is the mean of any states that the dopant splits, at one k-point of the cell. Its own states, a split-off one or another valley may lie further into the gap."], "members": [{"member": "4% of the Zn sites (4.9×10²⁰ cm⁻³)", "r²SCAN": -0.043, "TASK": -0.084, "LAK": -0.036}, {"member": "6.25% of the Zn sites (7.7×10²⁰ cm⁻³)", "r²SCAN": -0.007, "TASK": -0.07, "LAK": 0.009}, {"member": "11.1% of the Zn sites (1.4×10²¹ cm⁻³)", "note": "Another site or form lies close, and the other methods might prefer it. In HSE06, r²SCAN, TASK and LAK it has a moment.", "HSE06": -0.131, "r²SCAN": 0.118, "TASK": 0.054, "LAK": 0.144}, {"member": "25% of the Zn sites (3.1×10²¹ cm⁻³)", "note": "It lowers its site's symmetry to the point group m. Another site or form lies close, and the other methods might prefer it. In HSE06, r²SCAN, TASK and LAK it has a moment. In TASK its own states pin the Fermi level, so its carriers are a rough estimate, which is very sensitive to its bonds and the k-mesh. In HSE06, r²SCAN, TASK and LAK its effect on the Fermi level is uncertain. In HSE06, r²SCAN, TASK and LAK a band edge isn't well defined. In LAK it mixes so much with the band that its mass is rough."}], "agreement": {"margin": 0.01, "all methods": {"on_each_member's_sign": {"agree": 1, "disagree": 1, "too_close_to_tell": 1}, "on_each_pair's_order": {"agree": 3, "disagree": 0}}, "TASK against r²SCAN": {"on_each_member's_sign": {"agree": 2, "disagree": 0, "too_close_to_tell": 1}, "on_each_pair's_order": {"agree": 3, "disagree": 0}, "mean_difference": -0.056, "mean_absolute_difference_as_percent_of_the_mean_size": 100.0, "mean_absolute_difference_in_changes_between_members_as_percent_of_their_mean_size": 14.3}, "LAK against r²SCAN": {"on_each_member's_sign": {"agree": 2, "disagree": 0, "too_close_to_tell": 1}, "on_each_pair's_order": {"agree": 3, "disagree": 0}, "mean_difference": 0.0163, "mean_absolute_difference_as_percent_of_the_mean_size": 29.2, "mean_absolute_difference_in_changes_between_members_as_percent_of_their_mean_size": 11.8}}}, {"quantity": "the change in the gap once the lattice is free, in eV", "methods_and_checks": ["Plane-wave PAW calculations in VASP 6.6.1 (our patched build) of ordered supercells with the undoped lattice, on r²SCAN's structures (with rVV10 in a layered host), with no spin–orbit coupling. Our own script unfolds their bands onto the host's. None of these functionals has the carriers' dynamical screening, which narrows a real doped crystal's gap, and only the hybrid has part of their exchange. The gap's narrowing by carriers missed our check: for Si in β-Ga₂O₃ and Zn in GaAs, HSE06 gave only about 12% of that inferred from measurements, and the meta-GGAs about 5%. For 11 isovalent dopants in tetrahedral hosts and In₂O₃, HSE06's change of gap, with the lattice free, always had the measured sign, and a median error of 0.02 eV, or 18% (15 to 34% in the meta-GGAs). It missed our check on the differences between one host's dopants. The array's shape matters. For 147 dopants in two shapes of cell, scaled to one concentration, r²SCAN's change of gap differed by a median of 0.012 eV (28% of it), and for one in ten by over 0.04 eV, or more than its own size. The edges are the host's own, at 0.33 of the way from Γ to Z and at Γ, and each is the mean of any states that the dopant splits, at one k-point of the cell. Its own states, a split-off one or another valley may lie further into the gap. To that is added the undoped host's change of gap, in r²SCAN, under the strain that would free the doped cell."], "members": [{"member": "4% of the Zn sites (4.9×10²⁰ cm⁻³)", "r²SCAN": -0.09, "TASK": -0.131, "LAK": -0.083}, {"member": "6.25% of the Zn sites (7.7×10²⁰ cm⁻³)", "r²SCAN": -0.078, "TASK": -0.142, "LAK": -0.062}, {"member": "11.1% of the Zn sites (1.4×10²¹ cm⁻³)", "note": "Another site or form lies close, and the other methods might prefer it. In HSE06, r²SCAN, TASK and LAK it has a moment.", "HSE06": -0.218, "r²SCAN": 0.031, "TASK": -0.034, "LAK": 0.056}, {"member": "25% of the Zn sites (3.1×10²¹ cm⁻³)", "note": "It lowers its site's symmetry to the point group m. Another site or form lies close, and the other methods might prefer it. In HSE06, r²SCAN, TASK and LAK it has a moment. In TASK its own states pin the Fermi level, so its carriers are a rough estimate, which is very sensitive to its bonds and the k-mesh. In HSE06, r²SCAN, TASK and LAK its effect on the Fermi level is uncertain. In HSE06, r²SCAN, TASK and LAK a band edge isn't well defined. In LAK it mixes so much with the band that its mass is rough."}], "agreement": {"margin": 0.01, "all methods": {"on_each_member's_sign": {"agree": 2, "disagree": 1}, "on_each_pair's_order": {"agree": 2, "disagree": 1}}, "TASK against r²SCAN": {"on_each_member's_sign": {"agree": 2, "disagree": 1}, "on_each_pair's_order": {"agree": 2, "disagree": 1}, "mean_difference": -0.0567, "mean_absolute_difference_as_percent_of_the_mean_size": 85.4, "mean_absolute_difference_in_changes_between_members_as_percent_of_their_mean_size": 19.8}, "LAK against r²SCAN": {"on_each_member's_sign": {"agree": 3, "disagree": 0}, "on_each_pair's_order": {"agree": 3, "disagree": 0}, "mean_difference": 0.016, "mean_absolute_difference_as_percent_of_the_mean_size": 24.1, "mean_absolute_difference_in_changes_between_members_as_percent_of_their_mean_size": 14.9}}}, {"quantity": "the Fermi level's depth into the conduction band, in eV", "methods_and_checks": ["Plane-wave PAW calculations in VASP 6.6.1 (our patched build) of ordered supercells with the undoped lattice, on r²SCAN's structures (with rVV10 in a layered host), with no spin–orbit coupling. Our own script unfolds their bands onto the host's. The rise of the absorption edge, or of the Fermi level over the valence edge, missed our check: for 10 donors in oxides and GaN, HSE06's was always above the measured one, by a median of 0.24 eV, or 82%, and the meta-GGAs' by 0.23 to 0.29 eV. It had the right order in 39 of the 41 pairs of one lab's samples that differ by over 0.05 eV. Between two shapes of cell, for 120 donors and acceptors in r²SCAN, the dopant's effect on the Fermi level differed by a median of 0.006 eV (2% of its depth), and for one in ten by over 0.04 eV (9%). Its effect on the mass differed by under 4% of the mass for nine in ten."], "members": [{"member": "4% of the Zn sites (4.9×10²⁰ cm⁻³)", "r²SCAN": 1.372, "TASK": 1.29, "LAK": 1.342}, {"member": "6.25% of the Zn sites (7.7×10²⁰ cm⁻³)", "r²SCAN": 1.699, "TASK": 1.613, "LAK": 1.668}, {"member": "11.1% of the Zn sites (1.4×10²¹ cm⁻³)", "note": "Another site or form lies close, and the other methods might prefer it. In HSE06, r²SCAN, TASK and LAK it has a moment.", "HSE06": 1.943, "r²SCAN": 1.828, "TASK": 1.753, "LAK": 1.798}, {"member": "25% of the Zn sites (3.1×10²¹ cm⁻³)", "note": "It lowers its site's symmetry to the point group m. Another site or form lies close, and the other methods might prefer it. In HSE06, r²SCAN, TASK and LAK it has a moment. In TASK its own states pin the Fermi level, so its carriers are a rough estimate, which is very sensitive to its bonds and the k-mesh. In HSE06, r²SCAN, TASK and LAK its effect on the Fermi level is uncertain. In HSE06, r²SCAN, TASK and LAK a band edge isn't well defined. In LAK it mixes so much with the band that its mass is rough.", "HSE06": 2.772, "r²SCAN": 2.534, "TASK": 2.362, "LAK": 2.504}], "agreement": {"margin": 0.03, "all methods": {"on_each_member's_sign": {"agree": 4, "disagree": 0}, "on_each_pair's_order": {"agree": 6, "disagree": 0}}, "TASK against r²SCAN": {"on_each_member's_sign": {"agree": 4, "disagree": 0}, "on_each_pair's_order": {"agree": 6, "disagree": 0}, "mean_difference": -0.104, "mean_absolute_difference_as_percent_of_the_mean_size": 5.6, "mean_absolute_difference_in_changes_between_members_as_percent_of_their_mean_size": 8.2}, "LAK against r²SCAN": {"on_each_member's_sign": {"agree": 4, "disagree": 0}, "on_each_pair's_order": {"agree": 6, "disagree": 0}, "mean_difference": -0.0302, "mean_absolute_difference_as_percent_of_the_mean_size": 1.6, "mean_absolute_difference_in_changes_between_members_as_percent_of_their_mean_size": 0.1}, "HSE06 against r²SCAN": {"on_each_member's_sign": {"agree": 2, "disagree": 0}, "on_each_pair's_order": {"agree": 1, "disagree": 0}, "mean_difference": 0.176, "mean_absolute_difference_as_percent_of_the_mean_size": 8.1, "mean_absolute_difference_in_changes_between_members_as_percent_of_their_mean_size": 17.4}}}, {"quantity": "the electrons' optical mass, in free electron masses", "methods_and_checks": ["Plane-wave PAW calculations in VASP 6.6.1 (our patched build) of ordered supercells with the undoped lattice, on r²SCAN's structures (with rVV10 in a layered host), with no spin–orbit coupling. Our own script unfolds their bands onto the host's. The masses missed our check against measured plasma energies: for 10 pairs of host and dopant, HSE06's median error was 32%, and the meta-GGAs' 19 to 34%. In HSE06, Mo in In₂O₃ got no mass, and counts as a miss. P in Ge was within 1%, Sn in In₂O₃ about 10% too light, C in GaAs 45% too heavy, and Nb in SrTiO₃ 65% too light. Two labs' masses for Al in ZnO themselves differ by a factor of 1.8. Between two shapes of cell, for 120 donors and acceptors in r²SCAN, the dopant's effect on the Fermi level differed by a median of 0.006 eV (2% of its depth), and for one in ten by over 0.04 eV (9%). Its effect on the mass differed by under 4% of the mass for nine in ten."], "members": [{"member": "4% of the Zn sites (4.9×10²⁰ cm⁻³)", "r²SCAN": 0.489, "TASK": 0.501, "LAK": 0.489}, {"member": "6.25% of the Zn sites (7.7×10²⁰ cm⁻³)", "r²SCAN": 0.621, "TASK": 0.659, "LAK": 0.614}, {"member": "11.1% of the Zn sites (1.4×10²¹ cm⁻³)", "note": "Another site or form lies close, and the other methods might prefer it. In HSE06, r²SCAN, TASK and LAK it has a moment.", "HSE06": 0.592, "r²SCAN": 0.633, "TASK": 0.637, "LAK": 0.624}, {"member": "25% of the Zn sites (3.1×10²¹ cm⁻³)", "note": "It lowers its site's symmetry to the point group m. Another site or form lies close, and the other methods might prefer it. In HSE06, r²SCAN, TASK and LAK it has a moment. In TASK its own states pin the Fermi level, so its carriers are a rough estimate, which is very sensitive to its bonds and the k-mesh. In HSE06, r²SCAN, TASK and LAK its effect on the Fermi level is uncertain. In HSE06, r²SCAN, TASK and LAK a band edge isn't well defined. In LAK it mixes so much with the band that its mass is rough.", "HSE06": 0.731, "r²SCAN": 0.833, "LAK": 0.845}], "agreement": {"margin": 0.06, "all methods": {"on_each_member's_sign": {"agree": 4, "disagree": 0}, "on_each_pair's_order": {"agree": 5, "disagree": 0, "too_close_to_tell": 1}}, "LAK against r²SCAN": {"on_each_member's_sign": {"agree": 4, "disagree": 0}, "on_each_pair's_order": {"agree": 5, "disagree": 0, "too_close_to_tell": 1}, "mean_difference": -0.001, "mean_absolute_difference_as_percent_of_the_mean_size": 1.1, "mean_absolute_difference_in_changes_between_members_as_percent_of_their_mean_size": 6.7}, "TASK against r²SCAN": {"on_each_member's_sign": {"agree": 3, "disagree": 0}, "on_each_pair's_order": {"agree": 2, "disagree": 0, "too_close_to_tell": 1}, "mean_difference": 0.018, "mean_absolute_difference_as_percent_of_the_mean_size": 3.1, "mean_absolute_difference_in_changes_between_members_as_percent_of_their_mean_size": 23.6}, "HSE06 against r²SCAN": {"on_each_member's_sign": {"agree": 2, "disagree": 0}, "on_each_pair's_order": {"agree": 1, "disagree": 0}, "mean_difference": -0.0715, "mean_absolute_difference_as_percent_of_the_mean_size": 9.8, "mean_absolute_difference_in_changes_between_members_as_percent_of_their_mean_size": 30.5}}}, {"quantity": "the electrons' optical mass over that of the undoped host's rigid bands with as many, less one, in %", "methods_and_checks": ["Plane-wave PAW calculations in VASP 6.6.1 (our patched build) of ordered supercells with the undoped lattice, on r²SCAN's structures (with rVV10 in a layered host), with no spin–orbit coupling. Our own script unfolds their bands onto the host's. Between two shapes of cell, for 120 donors and acceptors in r²SCAN, the dopant's effect on the Fermi level differed by a median of 0.006 eV (2% of its depth), and for one in ten by over 0.04 eV (9%). Its effect on the mass differed by under 4% of the mass for nine in ten."], "members": [{"member": "4% of the Zn sites (4.9×10²⁰ cm⁻³)", "r²SCAN": 1.0, "TASK": 1.0, "LAK": 1.0}, {"member": "6.25% of the Zn sites (7.7×10²⁰ cm⁻³)", "r²SCAN": 3.0, "TASK": 9.0, "LAK": 3.0}, {"member": "11.1% of the Zn sites (1.4×10²¹ cm⁻³)", "note": "Another site or form lies close, and the other methods might prefer it. In HSE06, r²SCAN, TASK and LAK it has a moment.", "HSE06": -4.0, "r²SCAN": 0.0, "TASK": 0.0, "LAK": 0.0}, {"member": "25% of the Zn sites (3.1×10²¹ cm⁻³)", "note": "It lowers its site's symmetry to the point group m. Another site or form lies close, and the other methods might prefer it. In HSE06, r²SCAN, TASK and LAK it has a moment. In TASK its own states pin the Fermi level, so its carriers are a rough estimate, which is very sensitive to its bonds and the k-mesh. In HSE06, r²SCAN, TASK and LAK its effect on the Fermi level is uncertain. In HSE06, r²SCAN, TASK and LAK a band edge isn't well defined. In LAK it mixes so much with the band that its mass is rough.", "HSE06": -4.0, "r²SCAN": 5.0, "LAK": 8.0}], "agreement": {"margin": 8.0, "all methods": {"on_each_member's_sign": {"agree": 0, "disagree": 0, "too_close_to_tell": 4}, "on_each_pair's_order": {"agree": 0, "disagree": 0, "too_close_to_tell": 6}}, "LAK against r²SCAN": {"on_each_member's_sign": {"agree": 0, "disagree": 0, "too_close_to_tell": 4}, "on_each_pair's_order": {"agree": 0, "disagree": 0, "too_close_to_tell": 6}, "mean_difference": 0.75, "mean_absolute_difference_as_percent_of_the_mean_size": null, "mean_absolute_difference_in_changes_between_members_as_percent_of_their_mean_size": null}, "TASK against r²SCAN": {"on_each_member's_sign": {"agree": 0, "disagree": 0, "too_close_to_tell": 3}, "on_each_pair's_order": {"agree": 0, "disagree": 0, "too_close_to_tell": 3}, "mean_difference": 2.0, "mean_absolute_difference_as_percent_of_the_mean_size": null, "mean_absolute_difference_in_changes_between_members_as_percent_of_their_mean_size": null}, "HSE06 against r²SCAN": {"on_each_member's_sign": {"agree": 0, "disagree": 0, "too_close_to_tell": 2}, "on_each_pair's_order": {"agree": 0, "disagree": 0, "too_close_to_tell": 1}, "mean_difference": -6.5, "mean_absolute_difference_as_percent_of_the_mean_size": null, "mean_absolute_difference_in_changes_between_members_as_percent_of_their_mean_size": null}}}, {"quantity": "the rise of the vertical absorption edge with electrons, at the undoped lattice, in eV", "methods_and_checks": ["Plane-wave PAW calculations in VASP 6.6.1 (our patched build) of ordered supercells with the undoped lattice, on r²SCAN's structures (with rVV10 in a layered host), with no spin–orbit coupling. Our own script unfolds their bands onto the host's. None of these functionals has the carriers' dynamical screening, which narrows a real doped crystal's gap, and only the hybrid has part of their exchange. The rise of the absorption edge, or of the Fermi level over the valence edge, missed our check: for 10 donors in oxides and GaN, HSE06's was always above the measured one, by a median of 0.24 eV, or 82%, and the meta-GGAs' by 0.23 to 0.29 eV. It had the right order in 39 of the 41 pairs of one lab's samples that differ by over 0.05 eV."], "members": [{"member": "4% of the Zn sites (4.9×10²⁰ cm⁻³)", "r²SCAN": 1.345, "TASK": 1.227, "LAK": 1.322}, {"member": "6.25% of the Zn sites (7.7×10²⁰ cm⁻³)", "r²SCAN": 1.709, "TASK": 1.566, "LAK": 1.684}, {"member": "11.1% of the Zn sites (1.4×10²¹ cm⁻³)", "note": "Another site or form lies close, and the other methods might prefer it. In HSE06, r²SCAN, TASK and LAK it has a moment.", "HSE06": 1.812, "r²SCAN": 1.947, "TASK": 1.807, "LAK": 1.943}, {"member": "25% of the Zn sites (3.1×10²¹ cm⁻³)", "note": "It lowers its site's symmetry to the point group m. Another site or form lies close, and the other methods might prefer it. In HSE06, r²SCAN, TASK and LAK it has a moment. In TASK its own states pin the Fermi level, so its carriers are a rough estimate, which is very sensitive to its bonds and the k-mesh. In HSE06, r²SCAN, TASK and LAK its effect on the Fermi level is uncertain. In HSE06, r²SCAN, TASK and LAK a band edge isn't well defined. In LAK it mixes so much with the band that its mass is rough."}], "agreement": {"margin": 0.03, "all methods": {"on_each_member's_sign": {"agree": 3, "disagree": 0}, "on_each_pair's_order": {"agree": 3, "disagree": 0}}, "TASK against r²SCAN": {"on_each_member's_sign": {"agree": 3, "disagree": 0}, "on_each_pair's_order": {"agree": 3, "disagree": 0}, "mean_difference": -0.134, "mean_absolute_difference_as_percent_of_the_mean_size": 8.0, "mean_absolute_difference_in_changes_between_members_as_percent_of_their_mean_size": 4.2}, "LAK against r²SCAN": {"on_each_member's_sign": {"agree": 3, "disagree": 0}, "on_each_pair's_order": {"agree": 3, "disagree": 0}, "mean_difference": -0.0173, "mean_absolute_difference_as_percent_of_the_mean_size": 1.0, "mean_absolute_difference_in_changes_between_members_as_percent_of_their_mean_size": 3.5}}}, {"quantity": "the lattice's mean linear strain over the dopants' density, in Å³", "methods_and_checks": ["r²SCAN in VASP 6.6.1 (our patched build): the stress of an ordered supercell, relaxed at the undoped lattice, over the host's stiffness. Against measured lattices, for 17 dopants in Si, Ge, diamond, GaAs, GaSb and two oxides, the median error in the strain over the dopants' density was 0.25 Å³, or 9%, with every sign right, which passed our check. In those oxides, Nb's in SrTiO₃ was 1% too large, and Sn's in In₂O₃ 37% too small. It has no layered host."], "members": [{"member": "4% of the Zn sites (4.9×10²⁰ cm⁻³)", "r²SCAN": 7.04}, {"member": "6.25% of the Zn sites (7.7×10²⁰ cm⁻³)", "r²SCAN": 6.85}, {"member": "11.1% of the Zn sites (1.4×10²¹ cm⁻³)", "note": "Another site or form lies close, and the other methods might prefer it. In HSE06, r²SCAN, TASK and LAK it has a moment.", "r²SCAN": 5.0}, {"member": "25% of the Zn sites (3.1×10²¹ cm⁻³)", "note": "It lowers its site's symmetry to the point group m. Another site or form lies close, and the other methods might prefer it. In HSE06, r²SCAN, TASK and LAK it has a moment. In TASK its own states pin the Fermi level, so its carriers are a rough estimate, which is very sensitive to its bonds and the k-mesh. In HSE06, r²SCAN, TASK and LAK its effect on the Fermi level is uncertain. In HSE06, r²SCAN, TASK and LAK a band edge isn't well defined. In LAK it mixes so much with the band that its mass is rough.", "r²SCAN": 4.76}]}]}